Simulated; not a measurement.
{"formula": "YTiO3F", "space_group": "C2/m", "property": "elastic stiffness", "method": {"name": "r²SCAN, from the stresses under strains of about 1% with the atoms relaxed, at 0 K", "program": "dft", "known_error": "In our tests of r²SCAN on semiconductors and insulators without moments, the bulk modulus was typically 6% from the measured one (167 crystals), and the shear modulus 4%, mostly too high (57)."}, "notes": ["The constants are the independent ones, in Voigt's notation, with x along a and y in the plane of a and b.", "The first three moduli are a polycrystal's, as Hill's means of Reuss's and Voigt's bounds, and they give the sound speeds and the Debye temperature. The hydrostatic bulk modulus is a single crystal's, in the limit of zero pressure. The minimum conductivity is Cahill's estimate of what vibrations alone would carry in the same solid fully disordered, at high temperature, and isn't the crystal's.", "An elastically stable crystal can still have unstable vibrations.", "The remaining notes are on the crystal's structure and ground state.", "In a wide-gap oxide of Ti, V, Nb, Ta, Mo or W, the gap in r²SCAN is typically 0 to 15% below the measured edge of absorption, by our tests."], "values": {"bulk_modulus_GPa": 92.9, "shear_modulus_GPa": 42.7, "young_modulus_GPa": 111, "poisson_ratio": 0.3, "elastically_stable": true, "elastic_constants_GPa": {"C11": 163, "C12": 78.8, "C13": 69.5, "C22": 223, "C23": 54.3, "C33": 145, "C44": 58.2, "C55": 33.0, "C66": 34.4, "C15": -27.1, "C25": -11.2, "C35": -29.3, "C46": -12.8}, "density_g_per_cm3": 4.16, "hydrostatic_bulk_modulus_GPa": 81.7, "bulk_modulus_bounds_GPa": [81.7, 104], "shear_modulus_bounds_GPa": [38.4, 47.0], "universal_anisotropy_index": 1.4, "bulk_over_shear_modulus": 2.17, "young_moduli_along_x_y_z_GPa": [110, 180, 102], "linear_compressibilities_along_x_y_z_per_TPa": [4.13, 2.02, 6.08], "longitudinal_sound_speed_km_per_s": 6.0, "transverse_sound_speed_km_per_s": 3.2, "mean_sound_speed_km_per_s": 3.58, "debye_temperature_K": 447, "minimum_lattice_thermal_conductivity_W_per_m_K": 1.2}, "structure": {"cell": {"a": 9.974, "b": 3.73, "c": 9.06, "beta": 105.25}, "sites": [["Y", "4i", 0.2376, 0, 0.1812], ["Ti", "4i", 0.384, 0, 0.5801], ["O", "4i", 0.1736, 0, 0.4306], ["O", "4i", 0.3625, 0, 0.779], ["O", "4i", 0.4256, 0, 0.3678], ["F", "4i", 0.1595, 0, 0.9232]], "relaxed_in": "r²SCAN", "starting_structure": "a calculated one, made by putting other elements into a structure from the Materials Project or the Crystallography Open Database and relaxing it with the learned potential PET-OMat"}, "ground_state": {"method": "r²SCAN", "program": "dft", "energy_above_hull_meV_per_atom": 38, "magnetic_order": "none"}, "run_times": {"this_property": ["r²SCAN relaxation in a fixed cell for the elastic constants, 9 runs (12 atoms, 120 k-points): from 5 s (2 steps) to 16 s (6 steps) on 16 vCPUs (AMD EPYC), summing to 98 s."]}}